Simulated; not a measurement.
{"formula": "CrNi3As4", "space_group": "P2/m", "property": "relaxed structure and formation energy", "method": {"name": "r²SCAN", "program": "dft", "known_error": "On magnetic metals in our tests, it missed measured formation enthalpies by 0.08 eV per atom and volumes by 2% on average. Its competing phases and elements may have used any of our builds. Put on one zero, their energies agreed within 0.13 meV per atom in nine of ten, but about one magnetic run in fifty ended in another state."}, "notes": ["A learned potential took the relaxation's first steps, and DFT finished it. No distortion of lower symmetry was looked for, except any that an order of spins or orbitals brings, so the crystal may be unstable against one.", "The hull is built from a list of measured and predicted phases of these elements, in the same method. Most of those were relaxed by a learned potential and then loosely by DFT, which in a few left the potential's cell as it was.", "In our tests the cohesive energies of 22 transition metals missed by 0.4 eV per atom on average, and a compound carries its elements' errors in proportion.", "The states at the Fermi level are averaged over about 0.1 eV.", "A label such as Ni1 counts that element's sites, in the structure's order.", "Our list of phases has no other structure of this formula, so none was compared.", "r²SCAN puts the magnetic metals Cr, Fe and Co too low in energy beside many of their compounds, so one that has been made can seem unstable, most of all where that element is among its competing phases. In our tests, the formation energies of CoSb, Co₂P, Zr₂Co, HfCo₂, FeGe, FeSi and Cr₃Si lay about 0.1 to 0.2 eV per atom above measured ones, but those of Pt's alloys with Cr or Fe (CrPt₃, FePt, FePt₃ and Fe₃Pt) lay about as far below.", "r²SCAN can give a metal moments that are too large, or that the real one lacks, and can choose the wrong order."], "caution": "Some of these results are doubtful; see the notes after them.", "values": {"formation_energy_eV_per_atom": -0.283, "energy_above_hull_meV_per_atom": 43, "cohesive_energy_eV_per_atom": 3.9, "band_gap_eV": 0.0, "states_at_fermi_level_per_eV_per_atom": 0.44, "unenhanced_sommerfeld_coefficient_mJ_per_K2_per_mol_of_atoms": 1.04, "density_g_per_cm3": 7.45, "volume_Å3_per_atom": 14.71, "magnetic_order": "antiferromagnetic", "kind_of_order_is_decided_in_this_method": true, "net_moment_μB_per_formula_unit": 0.0, "dimensions_of_bonding": 3, "is_polar": false, "nearest_neighbours_Å": {"Ni–As": 2.38, "Cr–As": 2.52}, "neighbours": {"Cr": "6 As (2 at 2.52 and 4 at 2.53 Å) and 2 Ni at 2.59 Å [CrAs₆ octahedron, angles 86 to 94°]", "Ni1": "6 As (4 at 2.41 and 2 at 2.50 Å) and 2 Cr at 2.59 Å [NiAs₆ octahedron, angles 82 to 98°]", "Ni2": "6 As (4 at 2.45 and 2 at 2.50 Å) and 2 Ni at 2.59 Å [NiAs₆ octahedron, angles 85 to 95°]", "Ni3": "6 As (2 at 2.38 and 4 at 2.43 Å) and 2 Ni at 2.59 Å [NiAs₆ octahedron, angles 84 to 96°]", "As1": "5 Ni (2 at 2.43, 2 at 2.45 and 1 at 2.50 Å) and 1 Cr at 2.52 Å", "As2": "4 Ni (1 at 2.38, 2 at 2.41 and 1 at 2.50 Å) and 2 Cr at 2.53 Å"}, "shortest_distances_of_other_pairs_Å": {"Cr–Cr": 3.6}, "lowest_mixture_of_other_formulas": [{"formula": "Ni11As8", "space_group": "P4_12_12", "share_of_atoms": 0.509, "formation_energy_eV_per_atom": -0.309, "structure_is_from": "the Materials Project"}, {"formula": "CrAs", "space_group": "P6_3/mmc", "share_of_atoms": 0.25, "formation_energy_eV_per_atom": -0.404, "structure_is_from": "the Materials Project"}, {"formula": "NiAs2", "space_group": "Pnnm", "share_of_atoms": 0.241, "formation_energy_eV_per_atom": -0.28, "structure_is_from": "the Materials Project"}], "energy_above_that_mixture_meV_per_atom": 43}, "structure": {"cell": {"a": 5.19, "b": 3.602, "c": 6.295, "beta": 90.04}, "sites": [["Cr", "1a", 0, 0, 0], ["Ni", "1d", 0.5, 0, 0], ["Ni", "1f", 0, 0.5, 0.5], ["Ni", "1h", 0.5, 0.5, 0.5], ["As", "2m", 0.2538, 0, 0.3405], ["As", "2n", 0.273, 0.5, 0.828]], "relaxed_in": "r²SCAN", "before_relaxation": {"source": "a calculated one, made by putting other elements into a structure from the Materials Project or the Crystallography Open Database and relaxing it with the learned potential PET-OMat", "space_group": "Pm", "cell": {"a": 5.309, "b": 3.581, "c": 6.057, "beta": 90.15}, "sites": [["Cr", "1a", 0, 0, 0], ["Ni", "1a", 0.4974, 0, 0.9119], ["Ni", "1b", 0.0069, 0.5, 0.4027], ["Ni", "1b", 0.5117, 0.5, 0.4839], ["As", "1a", 0.2984, 0, 0.2916], ["As", "1a", 0.8015, 0, 0.6175], ["As", "1b", 0.2168, 0.5, 0.7822], ["As", "1b", 0.7048, 0.5, 0.1152]]}}, "notes_on_the_results": {"notes": ["The crystal's relaxation began in space group Pm with 8 atoms in the primitive cell, and ended within 0.03 Å of the higher symmetry of space group P2/m.", "Through its 6 As, Cr shares faces with 2 Ni, edges with 2 Cr and 4 Ni, and corners with 12 Ni. Through its 6 As, Ni1 shares faces with 2 Cr, edges with 6 Ni, and corners with 4 Cr and 8 Ni (Ni–As–Ni 129 to 130°). Through its 6 As, Ni2 shares faces with 2 Ni, edges with 4 Cr and 2 Ni, and corners with 12 Ni (Ni–As–Ni 129 to 131°). Through its 6 As, Ni3 shares faces with 2 Ni, edges with 6 Ni, and corners with 8 Cr and 4 Ni (Ni–As–Ni 131°).", "The formation energy is relative to antiferromagnetic bcc Cr, ferromagnetic fcc Ni and black As (not its usual form).", "In its magnetic order, a distortion shifts atoms by up to 0.04 Å, which is averaged out in the structure that is given."]}, "run_times": {"relaxation_and_ground_state": ["The learned potential PET-OMat, first guess at the structure, which DFT may not use (8 atoms): 7 s on 4 vCPUs (Intel Xeon).", "r²SCAN single point, 2 runs (8 atoms): 19 s (90 k-points, spin-polarised) and 21 s (360 k-points, light settings) on 4 vCPUs (AMD EPYC).", "r²SCAN single point, 13 runs (spin-polarised, light settings): from 14 s (8 atoms, 384 k-points) to 1.8 min (32 atoms, 96 k-points) on 16 vCPUs (AMD EPYC), summing to 8.3 min.", "r²SCAN relaxation, 14 runs (spin-polarised): from 38 s (8 atoms, 324 k-points, 7 steps) to 2.6 min (32 atoms, 90 k-points, 6 steps) on 16 vCPUs (AMD EPYC), summing to 18 min.", "r²SCAN single point with band energies (32 atoms, 192 k-points, bands at 160 k-points, spin-polarised): 4.5 min on 16 vCPUs (AMD EPYC).", "Together these used 8.3 vCPU-hours."]}}